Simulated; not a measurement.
{"material": "amorphous SiO₂/largely crystalline HfO₂ with an oxide layer of Ga", "family": "dipole layers between amorphous silica and largely crystalline hafnia", "design": {"dopant": "Ga", "codopant": null, "share": 50}, "added_cations_1e14_per_cm2": {"Ga": 7.26}, "method": "Learned potentials made this structure. NEP89 quenched the two films, and PET-MAD relaxed them, and then, with every mass set to 25 u, melted the middle of the stack at 5000 K, held it at 3200 K for 4.5 ps, cooled it to 1400 K in 9 ps and then to 100 K, and relaxed it. r²SCAN at 500 eV (PAW, Γ point, dipole correction) then relaxed it for up to 12 steps, towards 0.12 eV/Å. Atoms tagged 0 stayed where the potentials put them, and those tagged 2 moved as one body. The undoped stacks' and crystalline oxides' values were calculated beforehand in the DFT code, with the same PAW files. A threshold shift is the vacuum step of a blank, which is the same stack with a layer of HfO₂, less this stack's.", "check_against_measurements": "This method missed its check: for six elements, differences between mean shifts were 0.32 V off, where 0.25 was allowed and predicting no change gives 0.44. That supports a large change's direction, and not its size. The other quantities are unchecked. No measured shift was compared for Ga.", "limits": "There is no silicon channel, gate metal or fixed charge, and the layer was put at the interface by hand. The potentials have no explicit long-range electrostatics. PET-MAD's energies favour large dipoles more than r²SCAN's do, so it probably exaggerates differences between layers. The slab's free faces can set its gap. The melt's height is fixed by an assumed volume for each oxide, which the added thickness mostly repeats.", "note": "This is one small glass. Its step scatters from glass to glass by 0.6 to 1.2 V, depending on the layer, so only the mean of many is a prediction. A state's shares are as the DFT code divides it among the atoms, and another division would give other shares.", "zero_of_the_shifts": "The blank only adds HfO₂ to HfO₂, which should shift nothing, yet its vacuum step lies 0.26 ± 0.05 V from that of the stack with no layer, for an unknown cause. So the zero of these shifts is unsure by about that much, and those from the blank were mostly more negative than the measured ones.", "threshold_shift_of_all_cells_V": {"mean": 0.137, "standard_error": 0.067, "cells": 128, "mean_from_the_stack_with_no_layer": 0.402}, "r2SCAN": {"vacuum_step_hafnia_less_silica_eV": -1.375, "slab_gap_eV": 3.837, "highest_filled_state_shares": {"Si": 0.0, "O": 0.95, "Hf": 0.04, "Ga": 0.01}, "lowest_empty_state_shares": {"Si": 0.06, "O": 0.57, "Hf": 0.09, "Ga": 0.29}, "threshold_shift_V": -0.767, "largest_force_left_eV_per_angstrom": 0.269, "dopants": {"Ga": {"effective_coordination_number": 3.81, "oxygen_bond_angstrom": 1.848, "share_of_its_oxygens_on_Si": 0.56, "share_of_its_oxygens_on_Hf": 0.48}}, "Si_O_Si_bridges": 39, "oxygens_on_one_Si": 18, "O_O_bonds": 0}, "structure_from_the_learned_potentials": {"cell_angstrom": [10.5, 10.5, 29.0], "elements": "Si Si O O O Si O Si Si O O Si O O Si O O O O O O Si O O Si Si Si Si O O O Si O O O O Si O Si O O O O O Si O O O Si O O Si O Si O O Si O O O Si O Si O O O O O Si O Si O Hf O Hf O O O O O O O O O Hf Hf Hf Hf O O O O O O O Hf Hf Hf O O O O O Hf Hf O O O O Hf O Hf O O O Hf O Hf Hf O Hf O O Hf O O O O Hf Hf Hf O Hf O O O O O Hf O Hf O O O O O O O O O Ga Ga Ga Ga O Ga O O O Ga O O Ga Ga", "tags": "11010011101110000100101101000010011000100000001101111100010111110011101111111111112121212122211211222122222122221212212212121221212111212111122211111111111111111111", "positions_angstrom": [[6.858, 8.658, 16.375], [5.72, 7.541, 9.68], [6.332, 1.3, 5.37], [2.29, 5.323, 10.18], [5.314, 8.679, 8.577], [4.929, 1.329, 6.223], [1.015, 3.51, 11.62], [7.571, 3.805, 10.696], [9.405, 0.527, 16.906], [9.841, 3.925, 7.097], [6.006, 3.466, 11.038], [9.04, 1.144, 11.76], [10.338, 5.783, 10.809], [1.359, 10.039, 5.616], [8.41, 9.022, 7.564], [3.289, 8.158, 5.796], [5.456, 6.79, 6.593], [7.895, 5.215, 11.469], [3.045, 9.826, 7.809], [9.927, 9.384, 7.135], [4.508, 6.609, 10.19], [8.284, 3.799, 7.558], [2.482, 1.723, 10.402], [10.463, 1.598, 17.516], [10.483, 0.13, 6.261], [0.588, 6.318, 13.986], [7.74, 1.018, 6.144], [6.879, 6.454, 7.287], [4.402, 2.863, 6.303], [0.426, 1.409, 7.132], [10.481, 1.106, 10.998], [3.821, 6.833, 6.576], [3.861, 0.31, 5.533], [1.342, 5.38, 15.112], [6.787, 2.595, 13.898], [8.003, 7.577, 6.959], [0.567, 2.962, 7.523], [3.082, 6.84, 8.054], [0.975, 2.288, 10.534], [7.867, 2.301, 7.13], [8.279, 9.181, 9.156], [9.19, 0.723, 5.39], [6.716, 6.516, 8.907], [3.444, 5.372, 5.949], [4.472, 10.071, 8.582], [1.948, 3.514, 6.948], [4.67, 9.414, 14.447], [4.367, 10.5, 10.13], [2.856, 9.693, 6.179], [0.623, 6.996, 18.554], [8.401, 2.558, 11.323], [3.475, 5.802, 9.236], [6.447, 8.321, 10.885], [3.675, 2.696, 15.939], [8.104, 3.951, 9.15], [0.556, 2.949, 9.141], [3.469, 4.04, 6.899], [6.082, 10.027, 16.929], [7.447, 10.14, 6.926], [6.701, 5.121, 15.596], [1.196, 5.09, 11.305], [4.272, 1.441, 12.458], [9.114, 6.219, 11.787], [0.642, 7.863, 14.352], [3.98, 4.497, 8.404], [5.157, 0.792, 7.757], [8.861, 7.79, 11.471], [8.096, 10.367, 11.382], [3.407, 0.693, 11.212], [7.414, 4.981, 6.862], [7.958, 8.909, 10.719], [9.624, 5.998, 13.329], [5.824, 1.443, 17.855], [6.291, 8.323, 20.026], [0.474, 5.372, 19.621], [4.027, 5.731, 17.581], [9.186, 8.295, 20.003], [3.856, 0.715, 18.027], [7.596, 7.736, 17.489], [8.91, 9.892, 17.934], [0.719, 3.932, 18.282], [2.966, 7.908, 16.037], [2.401, 9.595, 23.622], [1.86, 0.278, 19.601], [2.398, 2.911, 22.096], [7.639, 3.666, 19.196], [5.898, 8.16, 22.102], [0.48, 9.194, 19.285], [4.149, 6.756, 21.616], [8.909, 5.389, 19.433], [9.4, 9.591, 23.627], [7.648, 9.278, 21.809], [2.398, 1.535, 23.569], [9.482, 3.01, 20.049], [7.682, 1.56, 18.829], [4.151, 0.246, 23.194], [3.92, 9.855, 16.503], [7.659, 3.431, 15.47], [2.399, 6.785, 23.572], [0.649, 9.278, 21.806], [0.652, 6.757, 21.615], [5.733, 3.2, 19.875], [0.649, 4.028, 21.804], [5.899, 2.912, 22.096], [7.65, 0.244, 23.195], [2.396, 4.343, 23.623], [7.647, 6.758, 21.616], [3.983, 3.607, 14.589], [4.148, 1.507, 21.612], [7.649, 5.495, 23.195], [0.651, 1.506, 21.611], [9.399, 2.911, 22.096], [9.828, 0.309, 19.972], [5.9, 4.34, 23.625], [2.56, 5.626, 19.565], [4.148, 5.495, 23.197], [7.65, 1.507, 21.612], [7.607, 7.019, 19.338], [0.65, 5.494, 23.194], [9.399, 6.782, 23.569], [7.856, 10.309, 19.774], [4.149, 4.029, 21.808], [4.092, 8.7, 18.26], [9.399, 8.161, 22.1], [9.556, 3.797, 15.664], [4.152, 9.281, 21.805], [9.399, 1.531, 23.565], [2.349, 8.374, 19.988], [2.4, 8.161, 22.099], [3.808, 10.087, 19.694], [0.65, 0.246, 23.192], [6.395, 5.458, 18.719], [2.685, 7.246, 18.118], [1.409, 9.129, 17.485], [5.898, 9.589, 23.63], [4.159, 6.252, 13.673], [9.4, 4.341, 23.623], [2.477, 2.954, 19.949], [3.952, 4.202, 19.163], [2.088, 2.678, 16.026], [0.652, 1.931, 19.456], [5.9, 1.529, 23.564], [7.65, 4.029, 21.806], [5.896, 6.78, 23.571], [10.104, 10.196, 15.657], [5.619, 7.588, 16.076], [4.319, 3.157, 17.423], [9.23, 1.023, 13.335], [2.618, 10.152, 12.146], [4.535, 1.328, 15.703], [0.516, 3.34, 16.544], [4.321, 7.638, 14.712], [1.122, 9.063, 15.629], [8.543, 10.475, 14.577], [5.758, 0.307, 19.61], [2.966, 5.074, 14.266], [8.194, 1.227, 16.025], [2.348, 10.409, 15.201], [7.625, 8.993, 14.997], [5.591, 2.724, 12.642], [6.949, 3.208, 17.344], [1.634, 5.79, 12.725], [3.426, 0.043, 13.726], [5.788, 5.848, 16.94]]}, "structure_after_r2SCAN": {"cell_angstrom": [10.5, 10.5, 29.0], "elements": "Si Si O O O Si O Si Si O O Si O O Si O O O O O O Si O O Si Si Si Si O O O Si O O O O Si O Si O O O O O Si O O O Si O O Si O Si O O Si O O O Si O Si O O O O O Si O Si O Hf O Hf O O O O O O O O O Hf Hf Hf Hf O O O O O O O Hf Hf Hf O O O O O Hf Hf O O O O Hf O Hf O O O Hf O Hf Hf O Hf O O Hf O O O O Hf Hf Hf O Hf O O O O O Hf O Hf O O O O O O O O O Ga Ga Ga Ga O Ga O O O Ga O O Ga Ga", "tags": "11010011101110000100101101000010011000100000001101111100010111110011101111111111112121212122211211222122222122221212212212121221212111212111122211111111111111111111", "positions_angstrom": [[7.195, 8.658, 16.102], [5.74, 7.556, 9.686], [6.332, 1.3, 5.37], [2.349, 5.282, 10.185], [5.314, 8.679, 8.577], [4.929, 1.329, 6.223], [1.023, 3.5, 11.616], [7.601, 3.83, 10.71], [9.659, 0.624, 16.786], [9.841, 3.925, 7.097], [6.046, 3.601, 11.107], [9.107, 1.169, 11.703], [10.442, 5.849, 10.836], [1.359, 10.039, 5.616], [8.41, 9.022, 7.564], [3.289, 8.158, 5.796], [5.456, 6.79, 6.593], [8.026, 5.204, 11.507], [3.045, 9.826, 7.809], [9.927, 9.384, 7.135], [4.519, 6.629, 10.19], [8.284, 3.799, 7.558], [2.539, 1.774, 10.378], [10.775, 1.656, 17.326], [10.483, 0.13, 6.261], [0.736, 6.288, 13.998], [7.74, 1.018, 6.144], [6.879, 6.454, 7.287], [4.402, 2.863, 6.303], [0.426, 1.409, 7.132], [10.528, 1.084, 10.911], [3.821, 6.833, 6.576], [3.861, 0.31, 5.533], [1.579, 5.314, 15.078], [6.971, 2.62, 13.817], [8.003, 7.577, 6.959], [0.567, 2.962, 7.523], [3.082, 6.84, 8.054], [1.019, 2.286, 10.514], [7.867, 2.301, 7.13], [8.279, 9.181, 9.156], [9.19, 0.723, 5.39], [6.716, 6.516, 8.907], [3.444, 5.372, 5.949], [4.472, 10.071, 8.582], [1.948, 3.514, 6.948], [4.906, 9.408, 14.252], [4.393, 10.512, 10.115], [2.856, 9.693, 6.179], [1.121, 7.02, 18.422], [8.43, 2.547, 11.249], [3.503, 5.809, 9.233], [6.479, 8.333, 10.887], [4.037, 2.698, 15.663], [8.104, 3.951, 9.15], [0.556, 2.949, 9.141], [3.469, 4.04, 6.899], [6.421, 10.038, 16.613], [7.447, 10.14, 6.926], [7.116, 5.222, 15.344], [1.255, 5.069, 11.3], [4.413, 1.535, 12.372], [9.207, 6.246, 11.81], [0.84, 7.806, 14.412], [3.98, 4.497, 8.404], [5.157, 0.792, 7.757], [8.901, 7.796, 11.475], [8.178, 10.358, 11.422], [3.485, 0.766, 11.2], [7.414, 4.981, 6.862], [7.993, 8.918, 10.732], [9.764, 6.026, 13.344], [6.414, 1.446, 17.539], [6.795, 8.445, 19.806], [0.949, 5.341, 19.438], [4.483, 5.728, 17.381], [9.664, 8.402, 19.798], [4.398, 0.773, 17.77], [7.979, 7.731, 17.18], [9.021, 10.011, 17.76], [1.187, 4.035, 17.971], [3.286, 7.868, 15.912], [2.887, 9.702, 23.414], [2.387, 0.36, 19.41], [2.885, 3.017, 21.888], [8.089, 3.794, 18.989], [6.384, 8.266, 21.894], [1.024, 9.222, 19.188], [4.635, 6.863, 21.408], [9.386, 5.508, 19.215], [9.886, 9.698, 23.419], [8.134, 9.385, 21.601], [2.884, 1.641, 23.361], [10.032, 3.169, 19.836], [8.153, 1.739, 18.678], [4.637, 0.352, 22.986], [4.256, 9.864, 16.3], [8.009, 3.507, 15.223], [2.885, 6.892, 23.364], [1.135, 9.385, 21.598], [1.138, 6.864, 21.407], [6.188, 3.354, 19.689], [1.135, 4.135, 21.596], [6.385, 3.018, 21.888], [8.136, 0.351, 22.987], [2.883, 4.45, 23.415], [8.133, 6.865, 21.408], [4.284, 3.632, 14.245], [4.634, 1.614, 21.404], [8.136, 5.601, 22.987], [1.138, 1.613, 21.403], [9.885, 3.017, 21.888], [10.335, 0.379, 19.701], [6.386, 4.446, 23.418], [3.045, 5.642, 19.39], [4.635, 5.601, 22.989], [8.136, 1.613, 21.404], [8.108, 7.145, 19.081], [1.136, 5.601, 22.986], [9.886, 6.888, 23.361], [8.311, 10.44, 19.629], [4.636, 4.136, 21.6], [4.518, 8.743, 18.048], [9.885, 8.267, 21.892], [9.925, 3.762, 15.321], [4.638, 9.388, 21.597], [9.885, 1.637, 23.357], [2.863, 8.436, 19.81], [2.886, 8.268, 21.891], [4.321, 10.171, 19.46], [1.136, 0.352, 22.984], [6.89, 5.573, 18.503], [3.146, 7.245, 17.958], [1.745, 9.231, 17.353], [6.385, 9.695, 23.422], [4.374, 6.262, 13.492], [9.886, 4.448, 23.416], [2.911, 3.039, 19.715], [4.406, 4.201, 18.894], [2.46, 2.764, 15.771], [1.106, 1.968, 19.182], [6.386, 1.636, 23.356], [8.136, 4.136, 21.598], [6.382, 6.887, 23.363], [10.318, 10.254, 15.54], [5.946, 7.603, 15.833], [4.782, 3.145, 17.082], [9.418, 1.165, 13.267], [2.737, 10.257, 12.193], [4.712, 1.28, 15.252], [0.939, 3.615, 16.207], [4.583, 7.645, 14.527], [1.351, 9.134, 15.539], [8.772, 10.539, 14.45], [6.269, 0.414, 19.337], [3.174, 5.105, 14.075], [8.376, 1.286, 15.932], [2.605, 10.398, 15.122], [7.942, 8.992, 14.718], [5.587, 2.949, 12.762], [7.377, 3.338, 17.138], [1.759, 5.748, 12.725], [3.729, 0.221, 13.685], [6.251, 5.92, 16.736]]}, "run_times": ["melt and quench of 2 cells with the learned potential PET-MAD, 64 runs (164 atoms): 2,658 to 6,344 s each on 4 vCPUs (AMD EPYC, Intel Xeon).", "r²SCAN relaxation, 128 runs (164 atoms): 89 to 1,094 s each on 16 vCPUs (AMD EPYC, Intel Xeon).", "HSE06 single point, 4 runs (164 atoms): 358 to 728 s each on 16 vCPUs (AMD EPYC, Intel Xeon)."]}